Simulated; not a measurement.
{"formula": "TbFeSi", "space_group": "P4/nmm", "property": "plasma frequency and Fermi velocity", "method": {"name": "r²SCAN", "program": "Our DFT code and BoltzTraP2 26.3.1", "known_error": "In our tests on 28 metals, its plasma frequencies missed the measured ones by 13% in the median and were mostly too high, most of all in the magnets Fe and FeSn, at 1.7 and 2.6 times the measured."}, "notes": ["BoltzTraP2 interpolated the bands from 1096 irreducible k-points. The sums over the Fermi surface are at 300 K, without spin–orbit coupling, averaged over magnetic domains. The plasma frequency is Drude's, unscreened. All electrons are taken to have one mean free path λ, which isn't calculated. Correlations that make electrons heavier are left out.", "These are the figures of the magnetic order that is given, and can change much with that order.", "The remaining notes are on the crystal's structure and ground state.", "Tb is calculated as trivalent, with its 4f electrons held in the core, so their moment and levels are left out. Its PAW file is pslibrary's, regenerated with an added f projector that was set by agreement with VASP.", "r²SCAN puts the magnetic metals Cr, Fe and Co too low in energy beside many of their compounds, so one that has been made can seem unstable, most of all where that element is among its competing phases.", "r²SCAN can give a metal moments that are too large, or that the real one lacks, and can choose the wrong order."], "caution": "The crystal's structure or ground state is in some doubt; see the notes after the results.", "structure": {"origin_choice": 2, "cell": {"a": 4.075, "c": 6.59}, "sites": [["Tb", "2c", 0.25, 0.25, 0.3231], ["Fe", "2a", 0.75, 0.25, 0], ["Si", "2c", 0.25, 0.25, 0.8042]], "relaxed_in": "r²SCAN", "starting_structure": "a calculated one from the Materials Project"}, "values": {"plasma_frequency_eV": 1.92, "rms_fermi_velocity_1e5_m_per_s": 1.83, "resistivity_times_mean_free_path_1e-16_ohm_m2": 28.6, "lowest_plasma_frequency_eV": 1.83, "highest_plasma_frequency_eV": 2.08, "resistivity_times_mean_free_path_along_best_axis_1e-16_ohm_m2": 25.2, "resistivity_times_mean_free_path_along_worst_axis_1e-16_ohm_m2": 30.7}, "ground_state": {"method": "r²SCAN", "program": "our DFT code", "energy_above_hull_meV_per_atom": 53, "magnetic_order_without_4f_moments": "antiferromagnetic"}, "notes_on_the_results": {"notes": ["The plasma frequency is 1.83 eV in the ab plane and 2.08 along c, with a root mean square of 1.92.", "The resistivity times λ is 30.7 × 10⁻¹⁶ Ω m² in the ab plane and 25.2 along c, with a harmonic mean of 28.6.", "The remaining notes are on the crystal's structure and ground state.", "Learned potentials relaxed some other structures of this formula and put them higher, and DFT didn't calculate them, so one may still be lower.", "In its magnetic order, a distortion strains the crystal by up to 0.7%, which is averaged out in the structure that is given."]}, "run_times": {"this_property": ["Our DFT code, r²SCAN single point with band energies, 8 runs (12 atoms, 432 k-points, spin-polarised): from 23 s (bands at 72 k-points) to 49 s (bands at 320 k-points) on 16 vCPUs (AMD EPYC), summing to 5.0 min.", "BoltzTraP2, band interpolation and Boltzmann transport, 4 runs (12 atoms): from 4 s (14 bands, 72 irreducible k-points) to 9 s (16 bands, 1,096 irreducible k-points) on 4 vCPUs (Intel Xeon), summing to 22 s.", "Together these used 81 vCPU-minutes."]}}